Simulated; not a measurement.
{"formula": "SrTaO2N", "space_group": "Ima2", "property": "relaxed structure and formation energy", "method": {"name": "r²SCAN", "program": "dft", "known_error": "On oxides and halides in our tests, it missed measured formation enthalpies by 0.07 eV per atom and volumes by 1% on average. Its competing phases and elements may have used any of our builds. Put on one zero, their energies agreed within 0.13 meV per atom in nine of ten, but about one magnetic run in fifty ended in another state."}, "notes": ["A learned potential took the relaxation's first steps, and DFT finished it. No distortion of lower symmetry was looked for, except any that an order of spins or orbitals brings, so the crystal may be unstable against one.", "The values with spin–orbit coupling rest on a further run, with no atom moved. All the others leave it out.", "The hull is built from a list of measured and predicted phases of these elements, in the same method. Most of those were relaxed by a learned potential and then loosely by DFT, which in a few left the potential's cell as it was.", "In our tests the cohesive energies of 22 transition metals missed by 0.4 eV per atom on average, and a compound carries its elements' errors in proportion.", "A label such as O1 counts that element's sites, in the structure's order.", "The formation energy is relative to fcc Sr (ferromagnetic in r²SCAN, unlike the real metal; the moments lower that metal by about 8 meV per Sr atom), bcc Ta, O₂ molecules and N₂ molecules.", "The gap in r²SCAN is typically 20 to 30% too narrow, by our tests.", "With spin–orbit coupling a gap in r²SCAN is usually too narrow, so it needn't be nearer the real one than the gap without."], "structure": {"cell": {"a": 5.714, "b": 5.743, "c": 7.978}, "sites": [["Sr", "4b", 0.25, 0.2473, 0], ["Ta", "4b", 0.25, 0.7335, 0.2466], ["O", "4a", 0, 0, 0.2096], ["O", "4b", 0.25, 0.6975, 0.9895], ["N", "4a", 0, 0, 0.7644]], "relaxed_in": "r²SCAN", "before_relaxation": {"source": "a calculated one from the Alexandria database", "space_group": "Ima2", "cell": {"a": 5.762, "b": 5.788, "c": 8.049}, "sites": [["Sr", "4b", 0.25, 0.2462, 0], ["Ta", "4b", 0.25, 0.7337, 0.2461], ["O", "4a", 0, 0, 0.2065], ["O", "4b", 0.25, 0.6959, 0.988], ["N", "4a", 0, 0, 0.7634]]}}, "values": {"formation_energy_eV_per_atom": -2.676, "energy_above_hull_meV_per_atom": 0, "cohesive_energy_eV_per_atom": 6.72, "band_gap_eV": 1.27, "gap_is_direct": false, "least_direct_gap_eV": 1.29, "density_g_per_cm3": 7.98, "volume_Å3_per_atom": 13.09, "magnetic_order": "none", "formation_energy_with_spin_orbit_eV_per_atom": -2.672, "band_gap_with_spin_orbit_eV": 1.16, "least_direct_gap_with_spin_orbit_eV": 1.19, "dimensions_of_bonding": 3, "is_polar": true, "nearest_neighbours_Å": {"Ta–N": 1.96, "Ta–O": 1.98, "Sr–O": 2.59}, "neighbours": {"Sr": "8 O at 2.59 to 3.16 Å and 4 N (2 at 2.76 and 2 at 2.93 Å) [SrO₈N₄ cuboctahedron]", "Ta": "2 N at 1.96 Å and 4 O (1 at 1.98, 1 at 2.06 and 2 at 2.11 Å) [TaN₂O₄ octahedron, angles 85 to 94°]", "O1": "2 Ta at 2.11 Å (164° apart) and 4 Sr (2 at 2.62 and 2 at 3.08 Å)", "O2": "2 Ta at 1.98 and 2.06 Å (163° apart) and 4 Sr (1 at 2.59, 2 at 2.88 and 1 at 3.16 Å)", "N": "2 Ta at 1.96 Å (172° apart) and 4 Sr (2 at 2.76 and 2 at 2.93 Å)"}, "shortest_distances_of_other_pairs_Å": {"Sr–Ta": 3.42, "Ta–Ta": 3.92, "Sr–Sr": 3.99}, "lowest_mixture_of_other_formulas": [{"formula": "Sr2TaO3N", "space_group": "Cmcm", "share_of_atoms": 0.467, "formation_energy_eV_per_atom": -2.794, "structure_is_from": "OQMD"}, {"formula": "Sr5Ta4O15", "space_group": "P-3c1", "share_of_atoms": 0.32, "formation_energy_eV_per_atom": -3.329, "structure_is_from": "the Materials Project"}, {"formula": "Ta3N5", "space_group": "Cmcm", "share_of_atoms": 0.213, "formation_energy_eV_per_atom": -1.274, "structure_is_from": "the Materials Project"}], "energy_above_that_mixture_meV_per_atom": -35}, "measured": ["Measured on SrTaO2N (tetragonal perovskite, I4/mcm): band gap 2.1 eV (powder, diffuse reflectance).", "Measured on SrTaO2N (I4/mcm): band gap 2.1 eV.", "Measured on SrTaO2N (I4/mcm): optical gap 2.1 eV (powder, diffuse reflectance onset)."], "notes_on_the_results": {"notes": ["Through its 8 O and 4 N, Sr shares faces with 6 Sr and 8 Ta, and corners with 12 Sr. Through its 4 O and 2 N, Ta shares faces with 8 Sr, and corners with 6 Ta (Ta–N/O–Ta 163 to 172°).", "Another structure of this formula, one from the Materials Project in space group Pmc2_1, lies 2 meV per atom below the crystal, which counts as a tie, and has nearly the same volume.", "No moments survive from a start with parallel spins.", "The band gap is indirect, from a point near k = (0, 0, 0.32) to Γ. At their nearest, the two edges' k-points lie 0.26 Å⁻¹ apart. The least direct gap lies at a point near k = (0, 0, 0.14). Here k is in the reciprocal axes of the conventional cell."]}, "run_times": {"relaxation_and_ground_state": ["The learned potential PET-MAD, first guess at the structure, which DFT may not use (10 atoms): 10 s on 4 vCPUs (AMD EPYC).", "r²SCAN single point, 3 runs (10 atoms): from 5 s (48 k-points) to 16 s (4×4×4 k-mesh, spin-polarised) on 4 vCPUs, summing to 30 s.", "r²SCAN relaxation (10 atoms, 4×4×4 k-mesh, 6 steps): 7 s on 4 vCPUs (AMD EPYC).", "r²SCAN single point with band energies, 5 runs (10 atoms, 4×4×4 k-mesh): from 9 s (bands at 50 k-points) to 44 s (bands at 96 k-points) on 4 vCPUs (Intel Xeon), summing to 97 s.", "r²SCAN+SOC single point with band energies (10 atoms, 48 k-points, bands at 10 k-points): 9 s on 4 vCPUs (AMD EPYC).", "r²SCAN+SOC single point with band energies (10 atoms, 48 k-points, with a search for the band edges over many further k-points): 15 s on 16 vCPUs (Intel Xeon).", "Together these used 14 vCPU-minutes."]}}